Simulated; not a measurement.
{"material": "amorphous Lu₂Si₂O₇ on 4H-SiC", "family": "amorphous insulators on GaN and silicon carbide", "design": {"channel": "4H-SiC", "host": "Si", "guest": "Lu", "share": 0.5, "nitrogen": 0}, "what": "one periodic stack of amorphous Lu₂Si₂O₇ and 4H-SiC(0001), with two interfaces", "formula": "Lu18C120H24O75Si138", "method": "Quenched from the melt with the learned potential PET-MAD, and partly relaxed in r²SCAN with the channel's inner planes held. The barriers use this stack's line-up, HSE06 edges for the channel, and dielectric-dependent PBE0 edges for the vibrating glass. The channel is two mirrored halves, whose backs are capped with hydrogen and face each other across a gap.", "check_against_measurements": {"summary": "Barriers for holes were compared with 18 photoemission values from three groups, mostly of simple oxides on GaN. A change of insulator within one group's values was 0.63 eV off, against 1.03 eV for predicting no change, but among the metal oxides alone it was hardly better than predicting no change. Barriers for electrons failed the same check (1.6 eV off, no better than no change), and oxynitrides, the interface's own dipole and the other properties are unchecked.", "properties": {"barrier for holes": {"bar": "missed, with an error in a change of 0.63 eV, where 0.5 was allowed and predicting no change gives 1.03", "least_change_taken_as_resolved": "0.65 eV"}}, "failed": {"barrier for electrons": "an error in a change of 1.63 eV, against a bar of 0.50 and 1.60 for predicting no change"}}, "known_limit": "Against 12 measured cases on GaN and SiC, ten of this method's conduction edges were within about 0.8 eV, as often high as low. MgO's was about 3 eV too low, and that of an oxide of Al and Ti 1.5 eV too high. So a change in the barrier for electrons between insulators was no better than predicting none.", "caveats": ["By our own rule, a cell is partly crystallised if its cations' strongest Bragg peak is over half a perfect crystal's. Glassy ones have 0.15 to 0.4 of it, and some lie between.", "The hybrid's gaps of these glasses can miss those of real films by about 2 eV either way. Silica's is 9.9 eV against a measured 8.9 (Afanas'ev and Stesmans, 2000), and MgO's barriers on GaN are 2.3 eV for holes and 0.1 for electrons, against a measured 1.2 and 2.8 (Supardan and colleagues, 2019)."], "against_photoemission": "This very pair wasn't compared. In the check's SiO₂ on 4H-SiC, the insulator's conduction edge over the channel's valence edge is 0.13 eV above one group's measured value, and the barrier for holes is 0.88 eV above one group's measured value. This design may miss by another amount.", "quench_ps": 13.8, "partly_crystallised": false, "strongest_bragg_peak_of_the_cations": 0.233, "barriers_ev": {"electrons": 2.143, "holes": 2.148}, "r2scan_gap_at_one_k_point_ev": 3.01, "largest_force_left_ev_angstrom": 0.13, "structure_from_learned_potential": {"lattice_angstrom": [[9.228, 5.328, 0.0], [-9.228, 5.328, 0.0], [0.0, 0.0, 43.731]], "sites_fractional": [["Si", 0.9988, 0.5017, 0.6255], ["Si", 0.1662, 0.8386, 0.6256], ["Si", 0.9984, 0.002, 0.6284], ["Si", 0.1687, 0.3426, 0.6253], ["Si", 0.3354, 0.6718, 0.6259], ["Si", 0.3324, 0.165, 0.6263], ["Si", 0.5002, 0.5009, 0.6282], ["Si", 0.657, 0.8355, 0.6285], ["Si", 0.4969, 0.9991, 0.6236], ["Si", 0.6637, 0.3307, 0.6267], ["Si", 0.8306, 0.6693, 0.6273], ["Si", 0.8301, 0.1659, 0.6262], ["C", 0.1661, 0.6692, 0.6126], ["C", 0.3323, 0.0021, 0.6107], ["C", 0.1662, 0.171, 0.6138], ["C", 0.3361, 0.5048, 0.6123], ["C", 0.4973, 0.8344, 0.6104], ["C", 0.4984, 0.334, 0.613], ["C", 0.663, 0.6694, 0.6138], ["C", 0.8302, 0.9987, 0.6138], ["C", 0.6653, 0.1665, 0.6117], ["C", 0.8308, 0.5002, 0.6131], ["C", 0.9984, 0.8363, 0.6123], ["C", 0.998, 0.3339, 0.612], ["Si", 0.1667, 0.6674, 0.569], ["Si", 0.333, 0.0003, 0.5682], ["Si", 0.1664, 0.1672, 0.5695], ["Si", 0.3345, 0.5011, 0.569], ["Si", 0.4997, 0.8331, 0.5682], ["Si", 0.4998, 0.3337, 0.5693], ["Si", 0.6657, 0.6674, 0.5699], ["Si", 0.8325, 0.999, 0.5698], ["Si", 0.6666, 0.1667, 0.5686], ["Si", 0.8328, 0.5001, 0.5693], ["Si", 0.9994, 0.834, 0.5693], ["Si", 0.9995, 0.3331, 0.5687], ["C", 0.1667, 0.5, 0.5548], ["C", 0.3333, 0.8333, 0.5548], ["C", 0.1667, 1.0, 0.5548], ["C", 0.3333, 0.3333, 0.5548], ["C", 0.5, 0.6667, 0.5548], ["C", 0.5, 0.1667, 0.5548], ["C", 0.6667, 0.5, 0.5548], ["C", 0.8333, 0.8333, 0.5548], ["C", 0.6667, 1.0, 0.5548], ["C", 0.8333, 0.3333, 0.5548], ["C", 0.0, 0.6667, 0.5548], ["C", 0.0, 0.1667, 0.5548], ["Si", 0.1667, 0.5, 0.5115], ["Si", 0.3333, 0.8333, 0.5115], ["Si", 0.1667, 1.0, 0.5115], ["Si", 0.3333, 0.3333, 0.5115], ["Si", 0.5, 0.6667, 0.5115], ["Si", 0.5, 0.1667, 0.5115], ["Si", 0.6667, 0.5, 0.5115], ["Si", 0.8333, 0.8333, 0.5115], ["Si", 0.6667, 1.0, 0.5115], ["Si", 0.8333, 0.3333, 0.5115], ["Si", 0.0, 0.6667, 0.5115], ["Si", 0.0, 0.1667, 0.5115], ["C", 0.1667, 0.6667, 0.4971], ["C", 0.3333, 0.0, 0.4971], ["C", 0.1667, 0.1667, 0.4971], ["C", 0.3333, 0.5, 0.4971], ["C", 0.5, 0.8333, 0.4971], ["C", 0.5, 0.3333, 0.4971], ["C", 0.6667, 0.6667, 0.4971], ["C", 0.8333, 0.0, 0.4971], ["C", 0.6667, 0.1667, 0.4971], ["C", 0.8333, 0.5, 0.4971], ["C", 0.0, 0.8333, 0.4971], ["C", 0.0, 0.3333, 0.4971], ["Si", 0.1667, 0.6667, 0.4539], ["Si", 0.3333, 0.0, 0.4539], ["Si", 0.1667, 0.1667, 0.4539], ["Si", 0.3333, 0.5, 0.4539], ["Si", 0.5, 0.8333, 0.4539], ["Si", 0.5, 0.3333, 0.4539], ["Si", 0.6667, 0.6667, 0.4539], ["Si", 0.8333, 0.0, 0.4539], ["Si", 0.6667, 0.1667, 0.4539], ["Si", 0.8333, 0.5, 0.4539], ["Si", 0.0, 0.8333, 0.4539], ["Si", 0.0, 0.3333, 0.4539], ["C", 1.0, 0.5, 0.4397], ["C", 0.1667, 0.8333, 0.4397], ["C", 0.0, 0.0, 0.4397], ["C", 0.1667, 0.3333, 0.4397], ["C", 0.3333, 0.6667, 0.4397], ["C", 0.3333, 0.1667, 0.4397], ["C", 0.5, 0.5, 0.4397], ["C", 0.6667, 0.8333, 0.4397], ["C", 0.5, 1.0, 0.4397], ["C", 0.6667, 0.3333, 0.4397], ["C", 0.8333, 0.6667, 0.4397], ["C", 0.8333, 0.1667, 0.4397], ["Si", 1.0, 0.5, 0.3964], ["Si", 0.1667, 0.8333, 0.3964], ["Si", 0.0, 0.0, 0.3964], ["Si", 0.1667, 0.3333, 0.3964], ["Si", 0.3333, 0.6667, 0.3964], ["Si", 0.3333, 0.1667, 0.3964], ["Si", 0.5, 0.5, 0.3964], ["Si", 0.6667, 0.8333, 0.3964], ["Si", 0.5, 1.0, 0.3964], ["Si", 0.6667, 0.3333, 0.3964], ["Si", 0.8333, 0.6667, 0.3964], ["Si", 0.8333, 0.1667, 0.3964], ["C", 0.1667, 0.6667, 0.3819], ["C", 0.3333, 0.0, 0.3819], ["C", 0.1667, 0.1667, 0.3819], ["C", 0.3333, 0.5, 0.3819], ["C", 0.5, 0.8333, 0.3819], ["C", 0.5, 0.3333, 0.3819], ["C", 0.6667, 0.6667, 0.3819], ["C", 0.8333, 0.0, 0.3819], ["C", 0.6667, 0.1667, 0.3819], ["C", 0.8333, 0.5, 0.3819], ["C", 0.0, 0.8333, 0.3819], ["C", 0.0, 0.3333, 0.3819], ["H", 0.1667, 0.6667, 0.3575], ["H", 0.3333, 0.0, 0.3575], ["H", 0.1667, 0.1667, 0.3575], ["H", 0.3333, 0.5, 0.3575], ["H", 0.5, 0.8333, 0.3575], ["H", 0.5, 0.3333, 0.3575], ["H", 0.6667, 0.6667, 0.3575], ["H", 0.8333, 0.0, 0.3575], ["H", 0.6667, 0.1667, 0.3575], ["H", 0.8333, 0.5, 0.3575], ["H", 0.0, 0.8333, 0.3575], ["H", 0.0, 0.3333, 0.3575], ["Si", 0.0003, 0.504, 0.0007], ["Si", 0.1691, 0.8317, 0.9998], ["Si", 0.0036, 0.0095, 0.9994], ["Si", 0.1645, 0.3412, 0.9991], ["Si", 0.3296, 0.6712, 0.9997], ["Si", 0.3276, 0.1715, 0.0013], ["Si", 0.4944, 0.5023, 0.0038], ["Si", 0.6657, 0.8338, 0.0006], ["Si", 0.5052, 0.0186, 0.997], ["Si", 0.6628, 0.3383, 0.0004], ["Si", 0.8299, 0.6694, 0.0003], ["Si", 0.8339, 0.1706, 0.0003], ["C", 0.1654, 0.6677, 0.016], ["C", 0.3337, 0.0045, 0.013], ["C", 0.1643, 0.1739, 0.0152], ["C", 0.3299, 0.5053, 0.0151], ["C", 0.5005, 0.8425, 0.0114], ["C", 0.4962, 0.3355, 0.0154], ["C", 0.6651, 0.6694, 0.0159], ["C", 0.8324, 0.0009, 0.0137], ["C", 0.6683, 0.1738, 0.0145], ["C", 0.8323, 0.5041, 0.0137], ["C", 0.0009, 0.8374, 0.0124], ["C", 0.9982, 0.3369, 0.0146], ["Si", 0.1665, 0.6665, 0.0582], ["Si", 0.3338, 0.0005, 0.0571], ["Si", 0.1661, 0.1681, 0.0579], ["Si", 0.3319, 0.5006, 0.058], ["Si", 0.5001, 0.8356, 0.0567], ["Si", 0.4992, 0.3332, 0.0583], ["Si", 0.6668, 0.6675, 0.0585], ["Si", 0.8333, 1.0, 0.0575], ["Si", 0.6667, 0.1676, 0.0575], ["Si", 0.8333, 0.5006, 0.0575], ["Si", 0.0003, 0.8341, 0.057], ["Si", 0.9999, 0.334, 0.0576], ["C", 0.1667, 0.5, 0.0718], ["C", 0.3333, 0.8333, 0.0718], ["C", 0.1667, 1.0, 0.0718], ["C", 0.3333, 0.3333, 0.0718], ["C", 0.5, 0.6667, 0.0718], ["C", 0.5, 0.1667, 0.0718], ["C", 0.6667, 0.5, 0.0718], ["C", 0.8333, 0.8333, 0.0718], ["C", 0.6667, 1.0, 0.0718], ["C", 0.8333, 0.3333, 0.0718], ["C", 0.0, 0.6667, 0.0718], ["C", 0.0, 0.1667, 0.0718], ["Si", 0.1667, 0.5, 0.1152], ["Si", 0.3333, 0.8333, 0.1152], ["Si", 0.1667, 1.0, 0.1152], ["Si", 0.3333, 0.3333, 0.1152], ["Si", 0.5, 0.6667, 0.1152], ["Si", 0.5, 0.1667, 0.1152], ["Si", 0.6667, 0.5, 0.1152], ["Si", 0.8333, 0.8333, 0.1152], ["Si", 0.6667, 1.0, 0.1152], ["Si", 0.8333, 0.3333, 0.1152], ["Si", 0.0, 0.6667, 0.1152], ["Si", 0.0, 0.1667, 0.1152], ["C", 0.1667, 0.6667, 0.1296], ["C", 0.3333, 0.0, 0.1296], ["C", 0.1667, 0.1667, 0.1296], ["C", 0.3333, 0.5, 0.1296], ["C", 0.5, 0.8333, 0.1296], ["C", 0.5, 0.3333, 0.1296], ["C", 0.6667, 0.6667, 0.1296], ["C", 0.8333, 0.0, 0.1296], ["C", 0.6667, 0.1667, 0.1296], ["C", 0.8333, 0.5, 0.1296], ["C", 0.0, 0.8333, 0.1296], ["C", 0.0, 0.3333, 0.1296], ["Si", 0.1667, 0.6667, 0.1727], ["Si", 0.3333, 0.0, 0.1727], ["Si", 0.1667, 0.1667, 0.1727], ["Si", 0.3333, 0.5, 0.1727], ["Si", 0.5, 0.8333, 0.1727], ["Si", 0.5, 0.3333, 0.1727], ["Si", 0.6667, 0.6667, 0.1727], ["Si", 0.8333, 0.0, 0.1727], ["Si", 0.6667, 0.1667, 0.1727], ["Si", 0.8333, 0.5, 0.1727], ["Si", 0.0, 0.8333, 0.1727], ["Si", 0.0, 0.3333, 0.1727], ["C", 1.0, 0.5, 0.187], ["C", 0.1667, 0.8333, 0.187], ["C", 0.0, 0.0, 0.187], ["C", 0.1667, 0.3333, 0.187], ["C", 0.3333, 0.6667, 0.187], ["C", 0.3333, 0.1667, 0.187], ["C", 0.5, 0.5, 0.187], ["C", 0.6667, 0.8333, 0.187], ["C", 0.5, 1.0, 0.187], ["C", 0.6667, 0.3333, 0.187], ["C", 0.8333, 0.6667, 0.187], ["C", 0.8333, 0.1667, 0.187], ["Si", 1.0, 0.5, 0.2303], ["Si", 0.1667, 0.8333, 0.2303], ["Si", 0.0, 0.0, 0.2303], ["Si", 0.1667, 0.3333, 0.2303], ["Si", 0.3333, 0.6667, 0.2303], ["Si", 0.3333, 0.1667, 0.2303], ["Si", 0.5, 0.5, 0.2303], ["Si", 0.6667, 0.8333, 0.2303], ["Si", 0.5, 1.0, 0.2303], ["Si", 0.6667, 0.3333, 0.2303], ["Si", 0.8333, 0.6667, 0.2303], ["Si", 0.8333, 0.1667, 0.2303], ["C", 0.1667, 0.6667, 0.2447], ["C", 0.3333, 0.0, 0.2447], ["C", 0.1667, 0.1667, 0.2447], ["C", 0.3333, 0.5, 0.2447], ["C", 0.5, 0.8333, 0.2447], ["C", 0.5, 0.3333, 0.2447], ["C", 0.6667, 0.6667, 0.2447], ["C", 0.8333, 0.0, 0.2447], ["C", 0.6667, 0.1667, 0.2447], ["C", 0.8333, 0.5, 0.2447], ["C", 0.0, 0.8333, 0.2447], ["C", 0.0, 0.3333, 0.2447], ["H", 0.1667, 0.6667, 0.2692], ["H", 0.3333, 0.0, 0.2692], ["H", 0.1667, 0.1667, 0.2692], ["H", 0.3333, 0.5, 0.2692], ["H", 0.5, 0.8333, 0.2692], ["H", 0.5, 0.3333, 0.2692], ["H", 0.6667, 0.6667, 0.2692], ["H", 0.8333, 0.0, 0.2692], ["H", 0.6667, 0.1667, 0.2692], ["H", 0.8333, 0.5, 0.2692], ["H", 0.0, 0.8333, 0.2692], ["H", 0.0, 0.3333, 0.2692], ["Si", 0.5872, 0.2209, 0.9354], ["Si", 0.0608, 0.8418, 0.903], ["O", 0.6548, 0.3105, 0.6635], ["O", 0.1762, 0.8624, 0.6627], ["Si", 0.649, 0.6478, 0.95], ["O", 0.497, 0.4907, 0.6657], ["O", 0.1501, 0.7324, 0.7604], ["O", 0.7834, 0.8286, 0.834], ["Lu", 0.6917, 0.0002, 0.9297], ["Si", 0.4695, 0.8374, 0.6824], ["Si", 0.1735, 0.1159, 0.9411], ["O", 0.0011, 0.4469, 0.7592], ["O", 0.3796, 0.3936, 0.7843], ["Lu", 0.7672, 0.2129, 0.8679], ["Lu", 0.3671, 0.8831, 0.7507], ["O", 0.483, 0.2422, 0.9123], ["O", 0.8538, 0.0681, 0.7751], ["O", 0.1643, 0.3537, 0.9621], ["Si", 0.6132, 0.2689, 0.6991], ["O", 0.1668, 0.985, 0.9217], ["O", 0.0151, 0.3069, 0.7052], ["O", 0.664, 0.8081, 0.9615], ["O", 0.1937, 0.586, 0.829], ["O", 0.78, 0.3662, 0.8273], ["Lu", 0.9773, 0.8127, 0.695], ["O", 0.9471, 0.6348, 0.7248], ["O", 0.9885, 0.3934, 0.8764], ["O", 0.5965, 0.9994, 0.8482], ["O", 0.7407, 0.2637, 0.9187], ["O", 0.5313, 0.0629, 0.9594], ["O", 0.5933, 0.596, 0.9163], ["O", 0.3751, 0.8702, 0.8071], ["Lu", 0.7001, 0.9455, 0.8113], ["O", 0.0129, 0.4974, 0.6632], ["O", 0.015, 0.5152, 0.9626], ["O", 0.5416, 0.8527, 0.7187], ["O", 0.5961, 0.4002, 0.7129], ["O", 0.6191, 0.0988, 0.7922], ["O", 0.5264, 0.0126, 0.9032], ["Lu", 0.2465, 0.1605, 0.7951], ["O", 0.1665, 0.5681, 0.7131], ["Si", 0.541, 0.7289, 0.7416], ["Lu", 0.5607, 0.5791, 0.8009], ["Lu", 0.6917, 0.7017, 0.874], ["O", 0.3273, 0.1432, 0.664], ["O", 0.2017, 0.2368, 0.9154], ["O", 0.9174, 0.6394, 0.8462], ["Si", 0.3501, 0.7308, 0.8288], ["O", 0.4987, 0.5203, 0.9663], ["O", 0.1415, 0.8643, 0.8702], ["O", 0.3794, 0.6581, 0.7568], ["Si", 0.927, 0.0382, 0.7463], ["O", 0.4179, 0.1455, 0.8302], ["O", 0.3316, 0.4262, 0.8741], ["Lu", 0.1189, 0.3336, 0.8455], ["O", 0.3338, 0.8563, 0.7024], ["O", 0.102, 0.322, 0.7977], ["O", 0.1771, 0.8034, 0.9636], ["Lu", 0.955, 0.755, 0.7709], ["O", 0.0075, 0.0103, 0.6659], ["Lu", 0.2186, 0.4201, 0.7582], ["Si", 0.501, 0.4742, 0.7028], ["O", 0.8772, 0.1652, 0.8332], ["O", 0.1661, 0.1542, 0.8435], ["O", 0.5929, 0.8212, 0.8922], ["O", 0.7716, 0.5786, 0.7935], ["O", 0.1942, 0.9949, 0.7105], ["O", 0.8312, 0.6732, 0.6637], ["Si", 0.1557, 0.6559, 0.944], ["O", 0.3102, 0.6662, 0.9623], ["O", 0.4893, 0.7108, 0.8245], ["O", 0.3497, 0.781, 0.8651], ["O", 0.0237, 0.036, 0.9621], ["O", 0.8223, 0.1657, 0.6634], ["Si", 0.844, 0.1879, 0.6996], ["O", 0.1011, 0.1639, 0.7454], ["O", 0.798, 0.6606, 0.9628], ["O", 0.9172, 0.883, 0.7388], ["Lu", 0.8721, 0.2746, 0.7923], ["O", 0.9038, 0.8239, 0.8946], ["Si", 0.0599, 0.5895, 0.7384], ["O", 0.6423, 0.3393, 0.9638], ["Lu", 0.1735, 0.1788, 0.6972], ["O", 0.3469, 0.6841, 0.6639], ["O", 0.5781, 0.6285, 0.7202], ["O", 0.8611, 0.1209, 0.9006], ["Lu", 0.3334, 0.4752, 0.9226], ["O", 0.3126, 0.1748, 0.9642], ["Lu", 0.9722, 0.3193, 0.9267], ["Si", 0.1084, 0.4543, 0.6846], ["O", 0.6475, 0.778, 0.7709], ["O", 0.0671, 0.9366, 0.798], ["Lu", 0.0081, 0.9231, 0.8438], ["O", 0.0579, 0.6958, 0.9164], ["O", 0.6287, 0.5075, 0.8433], ["O", 0.8381, 0.1646, 0.9635], ["O", 0.8402, 0.0527, 0.7164], ["Lu", 0.3571, 0.2398, 0.8741], ["Si", 0.5111, 0.9012, 0.8774], ["Si", 0.4596, 0.0587, 0.8053], ["O", 0.1798, 0.3741, 0.6634], ["Lu", 0.0946, 0.6245, 0.8698], ["O", 0.3695, 0.0627, 0.7747], ["Si", 0.3182, 0.9958, 0.6869], ["Si", 0.7768, 0.5164, 0.8281], ["O", 0.4681, 0.1198, 0.707], ["O", 0.7455, 0.2503, 0.7138], ["O", 0.4778, 0.9804, 0.6613], ["O", 0.1835, 0.5609, 0.916], ["O", 0.3356, 0.3839, 0.7154], ["O", 0.6198, 0.8441, 0.6648]]}, "structure_after_r2scan": {"lattice_angstrom": [[9.228, 5.328, 0.0], [-9.228, 5.328, 0.0], [0.0, 0.0, 43.731]], "sites_fractional": [["Si", 0.0009, 0.4977, 0.6258], ["Si", 0.1686, 0.8343, 0.6254], ["Si", 0.9993, 0.9973, 0.6283], ["Si", 0.1709, 0.3383, 0.6248], ["Si", 0.337, 0.668, 0.6259], ["Si", 0.3345, 0.1612, 0.6261], ["Si", 0.5021, 0.4968, 0.6278], ["Si", 0.6587, 0.8326, 0.6285], ["Si", 0.4977, 0.9954, 0.6238], ["Si", 0.6657, 0.3273, 0.6264], ["Si", 0.8319, 0.665, 0.6272], ["Si", 0.831, 0.162, 0.626], ["C", 0.1675, 0.6654, 0.6125], ["C", 0.3337, 0.9985, 0.6105], ["C", 0.1676, 0.1671, 0.6136], ["C", 0.3379, 0.5016, 0.6121], ["C", 0.4987, 0.8316, 0.6104], ["C", 0.5002, 0.3307, 0.6127], ["C", 0.6647, 0.6667, 0.6138], ["C", 0.8315, 0.9956, 0.6136], ["C", 0.6662, 0.163, 0.6116], ["C", 0.8327, 0.4968, 0.613], ["C", 0.0001, 0.8324, 0.6124], ["C", 0.9993, 0.3302, 0.612], ["Si", 0.1669, 0.6667, 0.5691], ["Si", 0.3333, 0.9998, 0.5682], ["Si", 0.1667, 0.1666, 0.5695], ["Si", 0.3349, 0.5008, 0.569], ["Si", 0.4998, 0.8327, 0.5683], ["Si", 0.5, 0.333, 0.5693], ["Si", 0.666, 0.6671, 0.57], ["Si", 0.8326, 0.9983, 0.5698], ["Si", 0.6665, 0.1659, 0.5687], ["Si", 0.8332, 0.4994, 0.5695], ["Si", 0.9997, 0.8333, 0.5694], ["Si", 0.9995, 0.3324, 0.5689], ["C", 0.1667, 0.5, 0.5548], ["C", 0.3333, 0.8333, 0.5548], ["C", 0.1667, 1.0, 0.5548], ["C", 0.3333, 0.3333, 0.5548], ["C", 0.5, 0.6667, 0.5548], ["C", 0.5, 0.1667, 0.5548], ["C", 0.6667, 0.5, 0.5548], ["C", 0.8333, 0.8333, 0.5548], ["C", 0.6667, 1.0, 0.5548], ["C", 0.8333, 0.3333, 0.5548], ["C", 0.0, 0.6667, 0.5548], ["C", 0.0, 0.1667, 0.5548], ["Si", 0.1667, 0.5, 0.5115], ["Si", 0.3333, 0.8333, 0.5115], ["Si", 0.1667, 1.0, 0.5115], ["Si", 0.3333, 0.3333, 0.5115], ["Si", 0.5, 0.6667, 0.5115], ["Si", 0.5, 0.1667, 0.5115], ["Si", 0.6667, 0.5, 0.5115], ["Si", 0.8333, 0.8333, 0.5115], ["Si", 0.6667, 1.0, 0.5115], ["Si", 0.8333, 0.3333, 0.5115], ["Si", 0.0, 0.6667, 0.5115], ["Si", 0.0, 0.1667, 0.5115], ["C", 0.1667, 0.6667, 0.4971], ["C", 0.3333, 0.0, 0.4971], ["C", 0.1667, 0.1667, 0.4971], ["C", 0.3333, 0.5, 0.4971], ["C", 0.5, 0.8333, 0.4971], ["C", 0.5, 0.3333, 0.4971], ["C", 0.6667, 0.6667, 0.4971], ["C", 0.8333, 0.0, 0.4971], ["C", 0.6667, 0.1667, 0.4971], ["C", 0.8333, 0.5, 0.4971], ["C", 0.0, 0.8333, 0.4971], ["C", 0.0, 0.3333, 0.4971], ["Si", 0.1667, 0.6667, 0.4539], ["Si", 0.3333, 0.0, 0.4539], ["Si", 0.1667, 0.1667, 0.4539], ["Si", 0.3333, 0.5, 0.4539], ["Si", 0.5, 0.8333, 0.4539], ["Si", 0.5, 0.3333, 0.4539], ["Si", 0.6667, 0.6667, 0.4539], ["Si", 0.8333, 0.0, 0.4539], ["Si", 0.6667, 0.1667, 0.4539], ["Si", 0.8333, 0.5, 0.4539], ["Si", 0.0, 0.8333, 0.4539], ["Si", 0.0, 0.3333, 0.4539], ["C", 1.0, 0.5, 0.4397], ["C", 0.1667, 0.8333, 0.4397], ["C", 0.0, 0.0, 0.4397], ["C", 0.1667, 0.3333, 0.4397], ["C", 0.3333, 0.6667, 0.4397], ["C", 0.3333, 0.1667, 0.4397], ["C", 0.5, 0.5, 0.4397], ["C", 0.6667, 0.8333, 0.4397], ["C", 0.5, 1.0, 0.4397], ["C", 0.6667, 0.3333, 0.4397], ["C", 0.8333, 0.6667, 0.4397], ["C", 0.8333, 0.1667, 0.4397], ["Si", 1.0, 0.5, 0.3964], ["Si", 0.1667, 0.8333, 0.3964], ["Si", 0.0, 0.0, 0.3964], ["Si", 0.1667, 0.3333, 0.3964], ["Si", 0.3333, 0.6667, 0.3964], ["Si", 0.3333, 0.1667, 0.3964], ["Si", 0.5, 0.5, 0.3964], ["Si", 0.6667, 0.8333, 0.3964], ["Si", 0.5, 1.0, 0.3964], ["Si", 0.6667, 0.3333, 0.3964], ["Si", 0.8333, 0.6667, 0.3964], ["Si", 0.8333, 0.1667, 0.3964], ["C", 0.1667, 0.6667, 0.3819], ["C", 0.3333, 0.0, 0.3819], ["C", 0.1667, 0.1667, 0.3819], ["C", 0.3333, 0.5, 0.3819], ["C", 0.5, 0.8333, 0.3819], ["C", 0.5, 0.3333, 0.3819], ["C", 0.6667, 0.6667, 0.3819], ["C", 0.8333, 0.0, 0.3819], ["C", 0.6667, 0.1667, 0.3819], ["C", 0.8333, 0.5, 0.3819], ["C", 0.0, 0.8333, 0.3819], ["C", 0.0, 0.3333, 0.3819], ["H", 0.1667, 0.6667, 0.3575], ["H", 0.3333, 0.0, 0.3575], ["H", 0.1667, 0.1667, 0.3575], ["H", 0.3333, 0.5, 0.3575], ["H", 0.5, 0.8333, 0.3575], ["H", 0.5, 0.3333, 0.3575], ["H", 0.6667, 0.6667, 0.3575], ["H", 0.8333, 0.0, 0.3575], ["H", 0.6667, 0.1667, 0.3575], ["H", 0.8333, 0.5, 0.3575], ["H", 0.0, 0.8333, 0.3575], ["H", 0.0, 0.3333, 0.3575], ["Si", 0.0028, 0.5008, 0.9999], ["Si", 0.1676, 0.8264, 0.9992], ["Si", 0.0019, 0.0034, 0.0006], ["Si", 0.1675, 0.3384, 0.0002], ["Si", 0.3323, 0.6702, 0.0002], ["Si", 0.3261, 0.1675, 0.001], ["Si", 0.4959, 0.4996, 0.0033], ["Si", 0.6661, 0.8316, 0.0008], ["Si", 0.5048, 0.0151, 0.9975], ["Si", 0.6654, 0.3359, 0.0003], ["Si", 0.8311, 0.6672, 0.0002], ["Si", 0.8349, 0.1679, 0.0003], ["C", 0.1662, 0.6647, 0.016], ["C", 0.3324, 0.001, 0.0127], ["C", 0.164, 0.1696, 0.0158], ["C", 0.3331, 0.5042, 0.0153], ["C", 0.502, 0.8409, 0.012], ["C", 0.4969, 0.3324, 0.0148], ["C", 0.6657, 0.6669, 0.0158], ["C", 0.8323, 0.9982, 0.0141], ["C", 0.6692, 0.1714, 0.0146], ["C", 0.8345, 0.5022, 0.0132], ["C", 0.0011, 0.8335, 0.0129], ["C", 0.9993, 0.3344, 0.0146], ["Si", 0.1663, 0.6658, 0.058], ["Si", 0.3333, 0.9998, 0.0568], ["Si", 0.1659, 0.1673, 0.058], ["Si", 0.3326, 0.5006, 0.058], ["Si", 0.5004, 0.8354, 0.0568], ["Si", 0.499, 0.3325, 0.0579], ["Si", 0.6668, 0.6671, 0.0583], ["Si", 0.8331, 0.9995, 0.0575], ["Si", 0.667, 0.1673, 0.0574], ["Si", 0.834, 0.5003, 0.0572], ["Si", 0.0004, 0.8331, 0.057], ["Si", 0.9999, 0.3336, 0.0575], ["C", 0.1667, 0.5, 0.0718], ["C", 0.3333, 0.8333, 0.0718], ["C", 0.1667, 1.0, 0.0718], ["C", 0.3333, 0.3333, 0.0718], ["C", 0.5, 0.6667, 0.0718], ["C", 0.5, 0.1667, 0.0718], ["C", 0.6667, 0.5, 0.0718], ["C", 0.8333, 0.8333, 0.0718], ["C", 0.6667, 1.0, 0.0718], ["C", 0.8333, 0.3333, 0.0718], ["C", 0.0, 0.6667, 0.0718], ["C", 0.0, 0.1667, 0.0718], ["Si", 0.1667, 0.5, 0.1152], ["Si", 0.3333, 0.8333, 0.1152], ["Si", 0.1667, 1.0, 0.1152], ["Si", 0.3333, 0.3333, 0.1152], ["Si", 0.5, 0.6667, 0.1152], ["Si", 0.5, 0.1667, 0.1152], ["Si", 0.6667, 0.5, 0.1152], ["Si", 0.8333, 0.8333, 0.1152], ["Si", 0.6667, 1.0, 0.1152], ["Si", 0.8333, 0.3333, 0.1152], ["Si", 0.0, 0.6667, 0.1152], ["Si", 0.0, 0.1667, 0.1152], ["C", 0.1667, 0.6667, 0.1296], ["C", 0.3333, 0.0, 0.1296], ["C", 0.1667, 0.1667, 0.1296], ["C", 0.3333, 0.5, 0.1296], ["C", 0.5, 0.8333, 0.1296], ["C", 0.5, 0.3333, 0.1296], ["C", 0.6667, 0.6667, 0.1296], ["C", 0.8333, 0.0, 0.1296], ["C", 0.6667, 0.1667, 0.1296], ["C", 0.8333, 0.5, 0.1296], ["C", 0.0, 0.8333, 0.1296], ["C", 0.0, 0.3333, 0.1296], ["Si", 0.1667, 0.6667, 0.1727], ["Si", 0.3333, 0.0, 0.1727], ["Si", 0.1667, 0.1667, 0.1727], ["Si", 0.3333, 0.5, 0.1727], ["Si", 0.5, 0.8333, 0.1727], ["Si", 0.5, 0.3333, 0.1727], ["Si", 0.6667, 0.6667, 0.1727], ["Si", 0.8333, 0.0, 0.1727], ["Si", 0.6667, 0.1667, 0.1727], ["Si", 0.8333, 0.5, 0.1727], ["Si", 0.0, 0.8333, 0.1727], ["Si", 0.0, 0.3333, 0.1727], ["C", 1.0, 0.5, 0.187], ["C", 0.1667, 0.8333, 0.187], ["C", 0.0, 0.0, 0.187], ["C", 0.1667, 0.3333, 0.187], ["C", 0.3333, 0.6667, 0.187], ["C", 0.3333, 0.1667, 0.187], ["C", 0.5, 0.5, 0.187], ["C", 0.6667, 0.8333, 0.187], ["C", 0.5, 1.0, 0.187], ["C", 0.6667, 0.3333, 0.187], ["C", 0.8333, 0.6667, 0.187], ["C", 0.8333, 0.1667, 0.187], ["Si", 1.0, 0.5, 0.2303], ["Si", 0.1667, 0.8333, 0.2303], ["Si", 0.0, 0.0, 0.2303], ["Si", 0.1667, 0.3333, 0.2303], ["Si", 0.3333, 0.6667, 0.2303], ["Si", 0.3333, 0.1667, 0.2303], ["Si", 0.5, 0.5, 0.2303], ["Si", 0.6667, 0.8333, 0.2303], ["Si", 0.5, 1.0, 0.2303], ["Si", 0.6667, 0.3333, 0.2303], ["Si", 0.8333, 0.6667, 0.2303], ["Si", 0.8333, 0.1667, 0.2303], ["C", 0.1667, 0.6667, 0.2447], ["C", 0.3333, 0.0, 0.2447], ["C", 0.1667, 0.1667, 0.2447], ["C", 0.3333, 0.5, 0.2447], ["C", 0.5, 0.8333, 0.2447], ["C", 0.5, 0.3333, 0.2447], ["C", 0.6667, 0.6667, 0.2447], ["C", 0.8333, 0.0, 0.2447], ["C", 0.6667, 0.1667, 0.2447], ["C", 0.8333, 0.5, 0.2447], ["C", 0.0, 0.8333, 0.2447], ["C", 0.0, 0.3333, 0.2447], ["H", 0.1667, 0.6667, 0.2692], ["H", 0.3333, 0.0, 0.2692], ["H", 0.1667, 0.1667, 0.2692], ["H", 0.3333, 0.5, 0.2692], ["H", 0.5, 0.8333, 0.2692], ["H", 0.5, 0.3333, 0.2692], ["H", 0.6667, 0.6667, 0.2692], ["H", 0.8333, 0.0, 0.2692], ["H", 0.6667, 0.1667, 0.2692], ["H", 0.8333, 0.5, 0.2692], ["H", 0.0, 0.8333, 0.2692], ["H", 0.0, 0.3333, 0.2692], ["Si", 0.5865, 0.214, 0.9364], ["Si", 0.0897, 0.8385, 0.9011], ["O", 0.6593, 0.3052, 0.663], ["O", 0.1832, 0.8534, 0.6627], ["Si", 0.652, 0.6488, 0.9497], ["O", 0.5011, 0.4826, 0.6651], ["O", 0.1566, 0.7057, 0.7616], ["O", 0.8109, 0.8097, 0.8313], ["Lu", 0.685, 0.9959, 0.9297], ["Si", 0.4726, 0.8278, 0.6832], ["Si", 0.1599, 0.1011, 0.942], ["O", 0.013, 0.4223, 0.7584], ["O", 0.401, 0.3686, 0.7844], ["Lu", 0.792, 0.2038, 0.8675], ["Lu", 0.3745, 0.8513, 0.7531], ["O", 0.4747, 0.2334, 0.9154], ["O", 0.8679, 0.0411, 0.7756], ["O", 0.1748, 0.3502, 0.9636], ["Si", 0.6216, 0.2634, 0.6987], ["O", 0.1732, 0.9833, 0.9213], ["O", 0.0176, 0.2947, 0.7035], ["O", 0.6632, 0.8059, 0.9616], ["O", 0.2211, 0.5479, 0.8291], ["O", 0.8174, 0.359, 0.828], ["Lu", 0.9897, 0.8007, 0.6938], ["O", 0.9619, 0.619, 0.7238], ["O", 0.012, 0.3704, 0.8769], ["O", 0.587, 0.9953, 0.8464], ["O", 0.7228, 0.2314, 0.9165], ["O", 0.5293, 0.0586, 0.96], ["O", 0.602, 0.6022, 0.9155], ["O", 0.4133, 0.8334, 0.8063], ["Lu", 0.7194, 0.9244, 0.8115], ["O", 0.0186, 0.4909, 0.6633], ["O", 0.0236, 0.5073, 0.9618], ["O", 0.5426, 0.8318, 0.7198], ["O", 0.6094, 0.3968, 0.7126], ["O", 0.6538, 0.087, 0.794], ["O", 0.4935, 0.9696, 0.9042], ["Lu", 0.285, 0.1349, 0.7959], ["O", 0.1783, 0.5551, 0.7127], ["Si", 0.55, 0.7095, 0.742], ["Lu", 0.5871, 0.5524, 0.8007], ["Lu", 0.7087, 0.6966, 0.8724], ["O", 0.3312, 0.1365, 0.6635], ["O", 0.1595, 0.2137, 0.9176], ["O", 0.9735, 0.6375, 0.8415], ["Si", 0.3763, 0.692, 0.8285], ["O", 0.5036, 0.5162, 0.9655], ["O", 0.1924, 0.8906, 0.8708], ["O", 0.389, 0.632, 0.7576], ["Si", 0.9334, 0.0227, 0.7443], ["O", 0.4399, 0.1207, 0.8322], ["O", 0.3383, 0.3667, 0.8747], ["Lu", 0.1331, 0.2928, 0.8455], ["O", 0.3442, 0.8511, 0.7037], ["O", 0.1148, 0.2942, 0.798], ["O", 0.1685, 0.7907, 0.9632], ["Lu", 0.9661, 0.7397, 0.7675], ["O", 0.0089, 0.9999, 0.6657], ["Lu", 0.234, 0.3929, 0.7591], ["Si", 0.5095, 0.4642, 0.7018], ["O", 0.8889, 0.1348, 0.8345], ["O", 0.178, 0.1166, 0.8406], ["O", 0.6247, 0.8359, 0.8873], ["O", 0.7994, 0.5595, 0.7923], ["O", 0.2012, 0.9866, 0.7099], ["O", 0.8336, 0.6652, 0.6636], ["Si", 0.1693, 0.6467, 0.9438], ["O", 0.3208, 0.6738, 0.963], ["O", 0.5195, 0.6763, 0.8288], ["O", 0.364, 0.7507, 0.8633], ["O", 0.0147, 0.0163, 0.963], ["O", 0.8208, 0.1552, 0.6632], ["Si", 0.847, 0.1772, 0.6993], ["O", 0.1034, 0.1517, 0.7421], ["O", 0.8001, 0.6601, 0.9626], ["O", 0.9222, 0.868, 0.7361], ["Lu", 0.8924, 0.2529, 0.7925], ["O", 0.9281, 0.7976, 0.8904], ["Si", 0.0691, 0.567, 0.7385], ["O", 0.6539, 0.3378, 0.9633], ["Lu", 0.1789, 0.1694, 0.6954], ["O", 0.3507, 0.6775, 0.6638], ["O", 0.5897, 0.6188, 0.7187], ["O", 0.8626, 0.1047, 0.9022], ["Lu", 0.3457, 0.4388, 0.9206], ["O", 0.3036, 0.1694, 0.964], ["Lu", 0.9967, 0.2985, 0.9279], ["Si", 0.1134, 0.444, 0.6841], ["O", 0.6568, 0.7524, 0.7713], ["O", 0.0976, 0.9182, 0.7935], ["Lu", 0.0309, 0.8838, 0.839], ["O", 0.0966, 0.6957, 0.9133], ["O", 0.6783, 0.5081, 0.8439], ["O", 0.839, 0.1598, 0.9635], ["O", 0.8371, 0.0415, 0.717], ["Lu", 0.3446, 0.1572, 0.875], ["Si", 0.5133, 0.8881, 0.8763], ["Si", 0.4969, 0.0295, 0.8108], ["O", 0.1861, 0.3673, 0.6628], ["Lu", 0.1237, 0.5955, 0.8699], ["O", 0.4025, 0.0314, 0.7793], ["Si", 0.3283, 0.9891, 0.6871], ["Si", 0.8194, 0.5118, 0.8273], ["O", 0.4745, 0.1179, 0.7065], ["O", 0.7515, 0.2428, 0.7133], ["O", 0.4753, 0.9722, 0.6616], ["O", 0.2007, 0.5414, 0.9171], ["O", 0.3456, 0.3712, 0.7148], ["O", 0.6224, 0.8409, 0.6649]]}, "definitions": "The barrier for holes is the channel's valence edge less the insulator's, and that for electrons is the insulator's conduction edge less the channel's. By our own rule, the glass's valence edge passes over one filled level for every 20 anions, which in oxides usually puts it 0.2 to 0.7 eV under the highest, and with nitrogen can put it further. Its conduction edge passes over up to as many empty levels that are spread over fewer than ten atoms.", "run_times": ["r²SCAN and HSE06 on the channel's crystal (8 atoms): 8 s on 16 vCPUs (Intel Xeon).", "melt, quench and vibrations of the glass with PET-MAD, 6 runs (110 atoms): 1,744 to 3,877 s each on 4 vCPUs (AMD EPYC).", "r²SCAN relaxation of the glass in the DFT code, 6 runs (110 atoms): 116 to 485 s each on 16 vCPUs (AMD EPYC, Intel Xeon).", "levels of the glass in the DFT code, once with HSE06 and twice with dielectric-dependent PBE0, 6 runs (110 atoms): 393 to 853 s each on 16 vCPUs (AMD EPYC, Intel Xeon).", "melt and quench of the insulator on the channel with PET-MAD, 10 runs (279 atoms): 1,204 to 2,009 s each on 16 vCPUs (AMD EPYC).", "r²SCAN relaxation of the stack in the DFT code, 10 runs (375 atoms): 224 to 654 s each on 16 vCPUs (AMD EPYC, Intel Xeon)."]}